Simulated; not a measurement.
{"material": "amorphous Ta₀.₇Sr₀.₃O₂.₀₅ on Ge", "family": "amorphous insulators on silicon, germanium and other cubic channels", "design": {"channel": "Ge", "host": "Ta", "guest": "Sr", "share": 0.3, "nitrogen": 0}, "what": "one periodic stack of amorphous Ta₀.₇Sr₀.₃O₂.₀₅ and Ge(001), with two interfaces", "formula": "Sr12Ta28Ge88O98", "method": "A stack is periodic, with two abrupt interfaces on Ge(001), and has no native oxide, interlayer, hydrogen or fixed charge. The insulator has just enough extra anions to take the electrons of the faces' cut bonds. The insulator was melted and quenched between the faces by the learned potential PET-MAD, with every mass set to 25 u, under restraints that keep the channel whole, its back bonds free of anions, the anions apart and the film unpolarised. Then r²SCAN relaxed it for up to about eight steps at one k-point, with the channel's inner planes held, and lined up the two sides by the potentials at their atoms. The insulator's edges are medians over 6 cells of the glass alone, which PET-MAD quenched and r²SCAN relaxed. They are from PBE0 with 1/ε∞ of exact exchange, in one snapshot of PET-MAD's zero-point and 300 K vibrations. The channel's edges are HSE06's at r²SCAN's lattice, with the valence edge raised as spin–orbit coupling raises r²SCAN's. The code is our DFT code, but for the channel's lattice and spin–orbit shift and the glass's ε∞, which are VASP's.", "check_against_measurements": {"summary": "This method failed its check, against internal photoemission from one group on 12 channels and photoemission from seven groups on silicon. Between channels, a change in the insulator's conduction edge over the channel's valence edge was 0.68 eV off (root mean square), where 0.5 was allowed and predicting no change gives 0.70. A change of insulator was 0.69 eV off for electrons, against 0.64, and 0.87 for holes, against 0.92. Without silica, both were about twice as far off as predicting no change. Against internal photoemission, the conduction edges of insulators other than silica lay 0.5 eV too low on silicon, on average, and 0.5 eV too high on germanium. Barriers for holes were 0.7 eV too high on average, and Al₂O₃'s and HfO₂'s on silicon 0.9 to 2.3 eV too high. Nine of the alloy channels weren't compared, SiGe among them. The channel's gap, which the barrier for electrons subtracts, is unchecked, as are the density, the permittivity and the bonds.", "properties": {}}, "caveats": ["The potential feels no long-range field, and it sets where the ions near the interface end up, and so the interface's dipole. Melting eight pairs again in r²SCAN moved their mean barriers by up to 0.7 eV, and the standard errors leave that out.", "A stack has a gap if r²SCAN gives it over 0.3 eV at its one k-point. The others are averaged in, and the mean is unsound if they are the majority.", "By our own rule, a cell is partly crystallised if its cations' strongest Bragg peak is over half a perfect crystal's. Glassy ones have 0.15 to 0.4 of it, and some lie between.", "The hybrid's gaps of these glasses can miss those of real films by about 2 eV either way. Silica's is 9.9 eV against a measured 8.9 (Afanas'ev and Stesmans, 2000)."], "this_stack": {"electron_barrier_ev": 2.137, "hole_barrier_ev": 3.374, "r2scan_gap_at_one_k_point_ev": 0.905}, "mean_of_all_stacks": {"electron_barrier_ev": 2.226, "hole_barrier_ev": 3.285, "percent_with_a_gap": 100.0}, "partly_crystallised": false, "strongest_bragg_peak_of_the_cations": 0.251, "mean_atom_of_the_channel_faces": {"bonds_to_insulator_anions": 2.125, "bonds_to_insulator_cations": 0.0, "bonds_along_the_face": 0.0, "share_with_under_four_bonds": 0.0}, "largest_force_left_ev_angstrom": 0.142, "quench_ps": 13.8, "structure_from_learned_potential": {"lattice_angstrom": [[11.361, 0.0, 0.0], [0.0, 11.361, 0.0], [0.0, 0.0, 34.19]], "sites_fractional": [["Ge", 0.0132, 0.0224, 0.4139], ["Ge", 0.2214, 0.2269, 0.4162], ["Ge", 0.9663, 0.4833, 0.4185], ["Ge", 0.2655, 0.7833, 0.4147], ["Ge", 0.4789, 0.9814, 0.4125], ["Ge", 0.7629, 0.2742, 0.4147], ["Ge", 0.5292, 0.5323, 0.4182], ["Ge", 0.7291, 0.7516, 0.4217], ["Ge", 0.1179, 0.3789, 0.3774], ["Ge", 0.3706, 0.1288, 0.3743], ["Ge", 0.1229, 0.8826, 0.3728], ["Ge", 0.3745, 0.629, 0.3777], ["Ge", 0.6257, 0.3864, 0.3744], ["Ge", 0.8717, 0.1312, 0.374], ["Ge", 0.6232, 0.8744, 0.3737], ["Ge", 0.868, 0.6348, 0.3781], ["Ge", 0.0003, 0.2528, 0.333], ["Ge", 0.251, 0.0029, 0.3317], ["Ge", 0.9988, 0.7496, 0.3343], ["Ge", 0.2498, 0.5007, 0.3356], ["Ge", 0.5009, 0.254, 0.3343], ["Ge", 0.7498, 0.001, 0.3335], ["Ge", 0.4985, 0.7479, 0.333], ["Ge", 0.7528, 0.5066, 0.333], ["Ge", 0.125, 0.125, 0.2908], ["Ge", 0.375, 0.375, 0.2908], ["Ge", 0.125, 0.625, 0.2908], ["Ge", 0.375, 0.875, 0.2908], ["Ge", 0.625, 0.125, 0.2908], ["Ge", 0.875, 0.375, 0.2908], ["Ge", 0.625, 0.625, 0.2908], ["Ge", 0.875, 0.875, 0.2908], ["Ge", 0.0, 0.0, 0.2492], ["Ge", 0.25, 0.25, 0.2492], ["Ge", 0.0, 0.5, 0.2492], ["Ge", 0.25, 0.75, 0.2492], ["Ge", 0.5, 0.0, 0.2492], ["Ge", 0.75, 0.25, 0.2492], ["Ge", 0.5, 0.5, 0.2492], ["Ge", 0.75, 0.75, 0.2492], ["Ge", 0.125, 0.375, 0.2077], ["Ge", 0.375, 0.125, 0.2077], ["Ge", 0.125, 0.875, 0.2077], ["Ge", 0.375, 0.625, 0.2077], ["Ge", 0.625, 0.375, 0.2077], ["Ge", 0.875, 0.125, 0.2077], ["Ge", 0.625, 0.875, 0.2077], ["Ge", 0.875, 0.625, 0.2077], ["Ge", 0.0, 0.25, 0.1661], ["Ge", 0.25, 0.0, 0.1661], ["Ge", 0.0, 0.75, 0.1661], ["Ge", 0.25, 0.5, 0.1661], ["Ge", 0.5, 0.25, 0.1661], ["Ge", 0.75, 0.0, 0.1661], ["Ge", 0.5, 0.75, 0.1661], ["Ge", 0.75, 0.5, 0.1661], ["Ge", 0.125, 0.125, 0.1246], ["Ge", 0.375, 0.375, 0.1246], ["Ge", 0.125, 0.625, 0.1246], ["Ge", 0.375, 0.875, 0.1246], ["Ge", 0.625, 0.125, 0.1246], ["Ge", 0.875, 0.375, 0.1246], ["Ge", 0.625, 0.625, 0.1246], ["Ge", 0.875, 0.875, 0.1246], ["Ge", 0.0115, 0.9882, 0.0842], ["Ge", 0.2556, 0.2488, 0.0833], ["Ge", 0.006, 0.4979, 0.0835], ["Ge", 0.2523, 0.7487, 0.0804], ["Ge", 0.5064, 0.9989, 0.0797], ["Ge", 0.7469, 0.2522, 0.0836], ["Ge", 0.5049, 0.5001, 0.0829], ["Ge", 0.75, 0.7526, 0.0838], ["Ge", 0.1365, 0.3778, 0.0422], ["Ge", 0.3967, 0.146, 0.0403], ["Ge", 0.1342, 0.8749, 0.0368], ["Ge", 0.3866, 0.6274, 0.0394], ["Ge", 0.6563, 0.4057, 0.0423], ["Ge", 0.8771, 0.1144, 0.0501], ["Ge", 0.6367, 0.8714, 0.0368], ["Ge", 0.8907, 0.6387, 0.0464], ["Ge", 0.0045, 0.2364, 0.0121], ["Ge", 0.2755, 0.0114, 0.0019], ["Ge", 0.9758, 0.7727, 0.9953], ["Ge", 0.2897, 0.4709, 0.0001], ["Ge", 0.5231, 0.2921, 0.0021], ["Ge", 0.7912, 0.9838, 0.9997], ["Ge", 0.53, 0.7277, 0.9952], ["Ge", 0.7654, 0.5662, 0.9942], ["O", 0.8486, 0.5319, 0.826], ["Ta", 0.5934, 0.1417, 0.4941], ["O", 0.0052, 0.548, 0.4643], ["Ta", 0.5918, 0.2787, 0.782], ["O", 0.9717, 0.7788, 0.515], ["Sr", 0.3174, 0.6056, 0.8208], ["O", 0.6368, 0.7925, 0.6528], ["Ta", 0.829, 0.0959, 0.5701], ["O", 0.9263, 0.4593, 0.8915], ["O", 0.7424, 0.0518, 0.9544], ["O", 0.6963, 0.8849, 0.76], ["Sr", 0.7031, 0.1238, 0.6693], ["Ta", 0.6381, 0.4712, 0.7001], ["O", 0.1939, 0.7497, 0.4596], ["Ta", 0.1411, 0.6165, 0.4876], ["Ta", 0.9223, 0.6112, 0.9245], ["Sr", 0.6062, 0.6908, 0.8855], ["O", 0.0846, 0.9338, 0.7012], ["O", 0.1051, 0.1479, 0.9847], ["Ta", 0.9088, 0.6965, 0.8164], ["O", 0.7726, 0.2744, 0.8956], ["O", 0.9893, 0.3284, 0.8305], ["O", 0.4845, 0.2582, 0.5022], ["O", 0.1142, 0.0054, 0.8014], ["Ta", 0.8772, 0.8987, 0.5013], ["Ta", 0.4482, 0.0679, 0.8577], ["O", 0.9196, 0.914, 0.9787], ["Ta", 0.033, 0.1741, 0.8102], ["Sr", 0.9953, 0.7176, 0.5825], ["O", 0.7508, 0.9155, 0.5432], ["O", 0.8856, 0.0033, 0.6151], ["O", 0.9975, 0.824, 0.8396], ["Ta", 0.3686, 0.3822, 0.49], ["O", 0.1534, 0.6231, 0.5404], ["O", 0.484, 0.9361, 0.6161], ["O", 0.5226, 0.5599, 0.6097], ["O", 0.6579, 0.6277, 0.7413], ["O", 0.5238, 0.0162, 0.5308], ["O", 0.4826, 0.8256, 0.7653], ["O", 0.0609, 0.5969, 0.8138], ["Ta", 0.1607, 0.907, 0.8442], ["O", 0.5282, 0.6515, 0.8192], ["Ta", 0.6179, 0.7262, 0.782], ["O", 0.5461, 0.0323, 0.4548], ["O", 0.7185, 0.1521, 0.5292], ["O", 0.5925, 0.7701, 0.5746], ["O", 0.2463, 0.0098, 0.948], ["O", 0.2035, 0.2251, 0.8048], ["Ta", 0.5579, 0.98, 0.7652], ["Sr", 0.8541, 0.424, 0.6245], ["O", 0.6926, 0.341, 0.6735], ["O", 0.6973, 0.3131, 0.8229], ["O", 0.2466, 0.8152, 0.8953], ["O", 0.478, 0.4828, 0.6922], ["Sr", 0.8724, 0.9524, 0.8873], ["O", 0.8462, 0.7046, 0.8891], ["O", 0.915, 0.0824, 0.8316], ["O", 0.4085, 0.9317, 0.9869], ["Sr", 0.0744, 0.3077, 0.7099], ["O", 0.0488, 0.6974, 0.955], ["O", 0.4854, 0.4719, 0.4632], ["O", 0.9831, 0.1812, 0.7603], ["O", 0.9782, 0.1749, 0.6681], ["O", 0.8482, 0.9733, 0.694], ["O", 0.1664, 0.2329, 0.9046], ["O", 0.3744, 0.8811, 0.4322], ["Ta", 0.1013, 0.1095, 0.9282], ["O", 0.3192, 0.9069, 0.6752], ["O", 0.2925, 0.0231, 0.8504], ["O", 0.6882, 0.2183, 0.455], ["O", 0.5068, 0.7722, 0.9455], ["Ta", 0.977, 0.0162, 0.6615], ["O", 0.0816, 0.9844, 0.8908], ["O", 0.2071, 0.7155, 0.624], ["O", 0.3994, 0.3696, 0.9788], ["Sr", 0.8118, 0.7491, 0.6987], ["O", 0.2, 0.7025, 0.7013], ["O", 0.2521, 0.5092, 0.4728], ["O", 0.6349, 0.1407, 0.7556], ["O", 0.7637, 0.8196, 0.4662], ["O", 0.7891, 0.612, 0.5929], ["Ta", 0.7773, 0.4119, 0.8598], ["O", 0.5509, 0.9824, 0.7017], ["Ta", 0.1736, 0.8383, 0.6589], ["Ta", 0.5994, 0.9383, 0.5707], ["Sr", 0.3423, 0.3572, 0.9049], ["Sr", 0.3044, 0.5464, 0.5915], ["O", 0.351, 0.5956, 0.8946], ["Ta", 0.0548, 0.4744, 0.8499], ["Ta", 0.6455, 0.6597, 0.6136], ["O", 0.209, 0.4375, 0.8527], ["O", 0.9492, 0.962, 0.4554], ["Ta", 0.3681, 0.8756, 0.9346], ["O", 0.7172, 0.5771, 0.6661], ["O", 0.6745, 0.0596, 0.6001], ["O", 0.9818, 0.4977, 0.6934], ["O", 0.6182, 0.6023, 0.9819], ["O", 0.8356, 0.7047, 0.9679], ["O", 0.4398, 0.3291, 0.762], ["O", 0.4714, 0.1988, 0.8179], ["Ta", 0.3431, 0.5908, 0.7017], ["O", 0.5677, 0.9918, 0.8206], ["O", 0.0045, 0.7394, 0.6603], ["Ta", 0.7835, 0.2158, 0.9455], ["O", 0.9367, 0.0325, 0.5321], ["O", 0.9146, 0.7418, 0.7658], ["O", 0.3917, 0.0468, 0.7635], ["O", 0.0808, 0.6039, 0.8928], ["O", 0.2873, 0.7443, 0.9633], ["O", 0.6309, 0.6374, 0.4361], ["Ta", 0.084, 0.588, 0.6649], ["Ta", 0.4891, 0.8731, 0.6664], ["O", 0.4534, 0.1747, 0.8962], ["O", 0.2346, 0.4951, 0.6712], ["O", 0.3365, 0.4112, 0.5401], ["O", 0.1197, 0.1206, 0.433], ["O", 0.8685, 0.3724, 0.4353], ["O", 0.2362, 0.798, 0.8139], ["O", 0.6601, 0.4911, 0.8812], ["O", 0.8647, 0.2388, 0.5894], ["O", 0.0478, 0.5291, 0.6164], ["O", 0.4701, 0.9302, 0.8938], ["O", 0.2227, 0.507, 0.9547], ["O", 0.8846, 0.2885, 0.9819], ["O", 0.8273, 0.4942, 0.9532], ["O", 0.1027, 0.9468, 0.6257], ["Sr", 0.9094, 0.9661, 0.7632], ["O", 0.275, 0.2727, 0.4618], ["Ta", 0.3288, 0.2036, 0.77], ["O", 0.2538, 0.2151, 0.7242], ["Ta", 0.2247, 0.6511, 0.9225], ["O", 0.9365, 0.1343, 0.9262], ["O", 0.4388, 0.7199, 0.6864], ["O", 0.3321, 0.572, 0.7531], ["Sr", 0.2525, 0.8838, 0.7489], ["O", 0.6616, 0.3952, 0.7505], ["O", 0.6297, 0.2594, 0.9647], ["O", 0.7432, 0.7498, 0.821]]}, "structure_after_r2scan": {"lattice_angstrom": [[11.361, 0.0, 0.0], [0.0, 11.361, 0.0], [0.0, 0.0, 34.19]], "sites_fractional": [["Ge", 0.0094, 0.0175, 0.4119], ["Ge", 0.2149, 0.2235, 0.4135], ["Ge", 0.9638, 0.4782, 0.4155], ["Ge", 0.2633, 0.7821, 0.4132], ["Ge", 0.4762, 0.977, 0.4095], ["Ge", 0.7585, 0.2723, 0.4129], ["Ge", 0.5244, 0.5277, 0.4151], ["Ge", 0.7235, 0.7438, 0.4177], ["Ge", 0.1151, 0.3759, 0.3756], ["Ge", 0.3692, 0.1286, 0.3741], ["Ge", 0.1209, 0.8798, 0.3717], ["Ge", 0.3701, 0.627, 0.377], ["Ge", 0.6233, 0.3843, 0.3727], ["Ge", 0.8671, 0.1275, 0.3738], ["Ge", 0.62, 0.8716, 0.3715], ["Ge", 0.8674, 0.6312, 0.3768], ["Ge", 0.9965, 0.249, 0.3322], ["Ge", 0.25, 0.0018, 0.3311], ["Ge", 0.9976, 0.7474, 0.333], ["Ge", 0.2477, 0.4988, 0.3342], ["Ge", 0.4993, 0.252, 0.333], ["Ge", 0.7479, 0.9989, 0.3321], ["Ge", 0.4952, 0.7446, 0.3318], ["Ge", 0.7515, 0.5046, 0.3318], ["Ge", 0.125, 0.125, 0.2908], ["Ge", 0.375, 0.375, 0.2908], ["Ge", 0.125, 0.625, 0.2908], ["Ge", 0.375, 0.875, 0.2908], ["Ge", 0.625, 0.125, 0.2908], ["Ge", 0.875, 0.375, 0.2908], ["Ge", 0.625, 0.625, 0.2908], ["Ge", 0.875, 0.875, 0.2908], ["Ge", 0.0, 0.0, 0.2492], ["Ge", 0.25, 0.25, 0.2492], ["Ge", 0.0, 0.5, 0.2492], ["Ge", 0.25, 0.75, 0.2492], ["Ge", 0.5, 0.0, 0.2492], ["Ge", 0.75, 0.25, 0.2492], ["Ge", 0.5, 0.5, 0.2492], ["Ge", 0.75, 0.75, 0.2492], ["Ge", 0.125, 0.375, 0.2077], ["Ge", 0.375, 0.125, 0.2077], ["Ge", 0.125, 0.875, 0.2077], ["Ge", 0.375, 0.625, 0.2077], ["Ge", 0.625, 0.375, 0.2077], ["Ge", 0.875, 0.125, 0.2077], ["Ge", 0.625, 0.875, 0.2077], ["Ge", 0.875, 0.625, 0.2077], ["Ge", 0.0, 0.25, 0.1661], ["Ge", 0.25, 0.0, 0.1661], ["Ge", 0.0, 0.75, 0.1661], ["Ge", 0.25, 0.5, 0.1661], ["Ge", 0.5, 0.25, 0.1661], ["Ge", 0.75, 0.0, 0.1661], ["Ge", 0.5, 0.75, 0.1661], ["Ge", 0.75, 0.5, 0.1661], ["Ge", 0.125, 0.125, 0.1246], ["Ge", 0.375, 0.375, 0.1246], ["Ge", 0.125, 0.625, 0.1246], ["Ge", 0.375, 0.875, 0.1246], ["Ge", 0.625, 0.125, 0.1246], ["Ge", 0.875, 0.375, 0.1246], ["Ge", 0.625, 0.625, 0.1246], ["Ge", 0.875, 0.875, 0.1246], ["Ge", 0.0093, 0.9874, 0.0837], ["Ge", 0.2541, 0.2478, 0.0832], ["Ge", 0.0054, 0.4976, 0.0835], ["Ge", 0.2486, 0.7492, 0.0803], ["Ge", 0.503, 0.9986, 0.0799], ["Ge", 0.7465, 0.2518, 0.0838], ["Ge", 0.5037, 0.5004, 0.083], ["Ge", 0.7494, 0.7515, 0.0836], ["Ge", 0.1296, 0.372, 0.0414], ["Ge", 0.3877, 0.1389, 0.0389], ["Ge", 0.1228, 0.8669, 0.0351], ["Ge", 0.3795, 0.6234, 0.0394], ["Ge", 0.6503, 0.4001, 0.042], ["Ge", 0.871, 0.1108, 0.049], ["Ge", 0.6298, 0.868, 0.0367], ["Ge", 0.8838, 0.631, 0.0453], ["Ge", 0.9968, 0.2307, 0.0106], ["Ge", 0.2623, 0.0036, 0.0018], ["Ge", 0.9627, 0.7613, 0.9929], ["Ge", 0.2844, 0.4651, 0.0007], ["Ge", 0.5151, 0.2861, 0.0036], ["Ge", 0.7832, 0.9777, 0.9995], ["Ge", 0.5221, 0.7224, 0.9959], ["Ge", 0.7533, 0.555, 0.9949], ["O", 0.7955, 0.5147, 0.8227], ["Ta", 0.5888, 0.1331, 0.4905], ["O", 0.0054, 0.5423, 0.4609], ["Ta", 0.5682, 0.2541, 0.7791], ["O", 0.9677, 0.7639, 0.5104], ["Sr", 0.2996, 0.5755, 0.8178], ["O", 0.6221, 0.7717, 0.65], ["Ta", 0.8183, 0.0777, 0.5682], ["O", 0.895, 0.4448, 0.8876], ["O", 0.7287, 0.0429, 0.9546], ["O", 0.6693, 0.8576, 0.756], ["Sr", 0.6861, 0.0981, 0.6655], ["Ta", 0.6194, 0.4443, 0.6961], ["O", 0.1901, 0.7484, 0.4578], ["Ta", 0.1373, 0.6137, 0.485], ["Ta", 0.9034, 0.5943, 0.9233], ["Sr", 0.5723, 0.6786, 0.8833], ["O", 0.0687, 0.9054, 0.6988], ["O", 0.0938, 0.1389, 0.9829], ["Ta", 0.8755, 0.6705, 0.818], ["O", 0.7499, 0.2592, 0.8946], ["O", 0.9756, 0.2976, 0.8308], ["O", 0.4747, 0.2452, 0.4972], ["O", 0.0864, 0.9751, 0.8006], ["Ta", 0.8734, 0.8855, 0.498], ["Ta", 0.4228, 0.0396, 0.8542], ["O", 0.9059, 0.9035, 0.9769], ["Ta", 0.0098, 0.1414, 0.8094], ["Sr", 0.9837, 0.7, 0.5787], ["O", 0.741, 0.8983, 0.5394], ["O", 0.8639, 0.9844, 0.6148], ["O", 0.9767, 0.7952, 0.8414], ["Ta", 0.3633, 0.3764, 0.4865], ["O", 0.1477, 0.6127, 0.538], ["O", 0.4714, 0.917, 0.6121], ["O", 0.5131, 0.5389, 0.6049], ["O", 0.6348, 0.5998, 0.7389], ["O", 0.515, 0.0033, 0.5264], ["O", 0.4583, 0.7975, 0.7598], ["O", 0.0219, 0.5593, 0.8165], ["Ta", 0.1351, 0.8765, 0.8439], ["O", 0.505, 0.6289, 0.8164], ["Ta", 0.593, 0.7023, 0.7785], ["O", 0.5555, 0.0217, 0.4508], ["O", 0.713, 0.137, 0.5265], ["O", 0.5792, 0.7534, 0.5712], ["O", 0.2288, 0.9956, 0.9475], ["O", 0.1798, 0.1963, 0.8], ["Ta", 0.5314, 0.9558, 0.7608], ["Sr", 0.8348, 0.4061, 0.6205], ["O", 0.6736, 0.3165, 0.6684], ["O", 0.655, 0.3011, 0.8231], ["O", 0.2202, 0.7982, 0.895], ["O", 0.4591, 0.4543, 0.6883], ["Sr", 0.8568, 0.9347, 0.8902], ["O", 0.8264, 0.6815, 0.8859], ["O", 0.8874, 0.0549, 0.8309], ["O", 0.393, 0.9217, 0.986], ["Sr", 0.0464, 0.2835, 0.7116], ["O", 0.0337, 0.6891, 0.9511], ["O", 0.4832, 0.4604, 0.4594], ["O", 0.9539, 0.153, 0.7604], ["O", 0.9616, 0.1467, 0.6688], ["O", 0.8297, 0.9446, 0.6931], ["O", 0.1508, 0.2224, 0.9035], ["O", 0.3716, 0.8803, 0.4306], ["Ta", 0.0867, 0.0977, 0.9268], ["O", 0.3028, 0.8841, 0.6712], ["O", 0.269, 0.9954, 0.8462], ["O", 0.684, 0.2187, 0.4538], ["O", 0.4931, 0.7639, 0.9462], ["Ta", 0.9586, 0.9892, 0.661], ["O", 0.0649, 0.9739, 0.8887], ["O", 0.1882, 0.6927, 0.6205], ["O", 0.3937, 0.3644, 0.9795], ["Sr", 0.7951, 0.7209, 0.6974], ["O", 0.1821, 0.6781, 0.6974], ["O", 0.2519, 0.5099, 0.4697], ["O", 0.6164, 0.1118, 0.7548], ["O", 0.7617, 0.8112, 0.462], ["O", 0.7775, 0.5983, 0.5903], ["Ta", 0.7389, 0.3993, 0.8596], ["O", 0.5317, 0.9607, 0.6977], ["Ta", 0.1571, 0.8144, 0.656], ["Ta", 0.5891, 0.9223, 0.5655], ["Sr", 0.3336, 0.3402, 0.9054], ["Sr", 0.2956, 0.53, 0.5885], ["O", 0.3341, 0.5854, 0.8921], ["Ta", 0.0397, 0.4394, 0.8522], ["Ta", 0.632, 0.6426, 0.6099], ["O", 0.1975, 0.4135, 0.852], ["O", 0.9488, 0.9569, 0.4544], ["Ta", 0.3494, 0.8603, 0.9353], ["O", 0.6991, 0.5531, 0.6633], ["O", 0.6591, 0.0435, 0.5958], ["O", 0.9641, 0.4719, 0.6888], ["O", 0.6076, 0.5966, 0.9824], ["O", 0.824, 0.6913, 0.9656], ["O", 0.4177, 0.3059, 0.7595], ["O", 0.4456, 0.1656, 0.8124], ["Ta", 0.3285, 0.5676, 0.6973], ["O", 0.5372, 0.9589, 0.8163], ["O", 0.9859, 0.7138, 0.6573], ["Ta", 0.7706, 0.2064, 0.945], ["O", 0.9304, 0.0136, 0.5323], ["O", 0.8902, 0.7167, 0.7675], ["O", 0.3648, 0.0182, 0.7569], ["O", 0.0655, 0.5661, 0.8958], ["O", 0.2731, 0.7292, 0.9622], ["O", 0.6245, 0.633, 0.4334], ["Ta", 0.0669, 0.5634, 0.6606], ["Ta", 0.4719, 0.852, 0.6616], ["O", 0.4294, 0.1515, 0.8913], ["O", 0.2192, 0.4747, 0.6664], ["O", 0.3332, 0.4026, 0.5369], ["O", 0.1162, 0.1154, 0.4305], ["O", 0.8662, 0.3687, 0.4328], ["O", 0.2113, 0.767, 0.8137], ["O", 0.6239, 0.4753, 0.8837], ["O", 0.8563, 0.2188, 0.5881], ["O", 0.0285, 0.5081, 0.6119], ["O", 0.4455, 0.9043, 0.8908], ["O", 0.2173, 0.4956, 0.955], ["O", 0.8782, 0.2802, 0.9792], ["O", 0.8093, 0.4808, 0.9528], ["O", 0.0804, 0.9208, 0.6233], ["Sr", 0.8714, 0.9416, 0.7645], ["O", 0.2631, 0.272, 0.4595], ["Ta", 0.3064, 0.1767, 0.7659], ["O", 0.2337, 0.1994, 0.7202], ["Ta", 0.2078, 0.6354, 0.9213], ["O", 0.922, 0.1229, 0.925], ["O", 0.42, 0.6932, 0.6777], ["O", 0.3181, 0.5593, 0.7493], ["Sr", 0.2291, 0.8466, 0.7477], ["O", 0.6445, 0.3617, 0.7455], ["O", 0.6184, 0.2504, 0.9655], ["O", 0.715, 0.7364, 0.8192]]}, "definitions": "The barrier for holes is the channel's valence edge less the insulator's, and that for electrons is the insulator's conduction edge less the channel's. By our own rule, the glass's valence edge passes over one filled level for every 20 anions, which in oxides usually puts it 0.2 to 0.7 eV under the highest, and with nitrogen can put it further. Its conduction edge passes over up to as many empty levels that are spread over fewer than ten atoms.", "run_times": ["r²SCAN and HSE06 on the channel's crystal in our DFT code (8 atoms): 44 s on 16 vCPUs (Intel Xeon).", "melt, quench and vibrations of the glass with PET-MAD, 6 runs (97 atoms): 880 to 2,720 s each on 4 vCPUs (AMD EPYC, Intel Xeon).", "r²SCAN relaxation of the glass in our DFT code, 6 runs (97 atoms): 278 to 784 s each on 16 vCPUs (AMD EPYC, Intel Xeon).", "levels of the glass in our DFT code, once with HSE06 and twice with dielectric-dependent PBE0, 6 runs (97 atoms): 227 to 385 s each on 16 vCPUs (AMD EPYC, Intel Xeon).", "melt and quench of the insulator on the channel with PET-MAD, 10 runs (226 atoms): 531 to 2,724 s each on 16 vCPUs (AMD EPYC, Intel Xeon).", "r²SCAN relaxation of the stack in our DFT code, 10 runs (226 atoms): 193 to 867 s each on 16 vCPUs (AMD EPYC, Intel Xeon)."]}